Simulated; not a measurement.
{"formula": "Na4Ag3Cl8", "space_group": "C2/m", "property": "lattice thermal conductivity", "of": {"temperature_K": 300}, "method": {"name": "harmonic phonons by finite displacements in r²SCAN", "program": "Our DFT code for the forces and phonopy 4.13 for the interpolation, with our own scripts for the force constants and sums", "known_error": "In our tests of r²SCAN, 11 of 136 crystals with a measured structure had an imaginary mode, and in 7 crystals whose lowest mode was at 20i to 73i cm⁻¹, VASP's lay within 9 cm⁻¹ of it."}, "notes": ["The electrons are smeared by 0.15 eV, which weakens any anomaly that comes from the Fermi surface.", "The k-points can move a metal's low modes far: in our tests a denser mesh raised one by half in one metal, and made a large imaginary one real in another.", "The spectrum is that of this magnetic state, and weak moments that the real metal lacks could hide an instability.", "Wavevectors q are in the reciprocal axes of the conventional cell.", "The remaining notes are on the crystal's structure and ground state.", "Without a U, r²SCAN can turn an insulating oxide or halide with moments into a metal.", "r²SCAN can give a metal moments that are too large, or that the real one lacks, and can choose the wrong order."], "caution": "Some of these results are doubtful; see the notes after them.", "values": {"conductivity_W_per_m_K": null}, "structure": {"cell": {"a": 10.71, "b": 10.864, "c": 7.781, "beta": 132.88}, "sites": [["Na", "2a", 0, 0, 0], ["Na", "2d", 0, 0.5, 0.5], ["Na", "4e", 0.25, 0.25, 0], ["Ag", "2b", 0, 0.5, 0], ["Ag", "4f", 0.25, 0.25, 0.5], ["Cl", "4g", 0, 0.2502, 0], ["Cl", "4h", 0, 0.2487, 0.5], ["Cl", "4i", 0.2428, 0, 0.4931], ["Cl", "4i", 0.2693, 0, 0.0192]], "relaxed_in": "r²SCAN", "starting_structure": "a calculated one from the Alexandria database"}, "ground_state": {"method": "r²SCAN", "program": "our DFT code", "energy_above_hull_meV_per_atom": 26, "magnetic_order": "ferromagnetic"}, "notes_on_the_results": {"notes": ["No conductivity was calculated, since the Boltzmann equation needs every phonon to be real.", "There are imaginary modes at 3 of the 6 wavevectors that were calculated. The lowest calculated mode is 28i cm⁻¹ at q = (1, 0, 1/2). It has 100% of its kinetic energy on Cl. Cl moves furthest. So in r²SCAN the crystal would distort at 0 K, but that functional can invent such a mode in a magnetic metal. In our test it gave a stable ferromagnet (hcp Co) a mode of about 250i cm⁻¹ in two codes, where PBEsol has a real one at 266 cm⁻¹."]}, "run_times": {"this_property": ["Our DFT code, r²SCAN single point, 217 runs (spin-polarised): from 40 s (15 atoms, 128 k-points) to 11 min (30 atoms, 192 k-points) on 16 vCPUs, summing to 10 h.", "phonopy, phonon spectrum and thermal properties from given force constants (15 atoms): 3 s on 4 vCPUs (AMD EPYC).", "phonopy, phonon density of states from given force constants (15 atoms): 2 s on 4 vCPUs (AMD EPYC).", "Together these used 165 vCPU-hours."]}}